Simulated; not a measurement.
{"formula": "Ag2GeSe2S", "space_group": "Cmc2_1", "property": "spin–orbit splittings at the band edges", "method": {"name": "r²SCAN with spin–orbit coupling", "program": "dft", "known_error": "In our tests on 11 semiconductors with no atom heavier than tellurium, r²SCAN's split-off energies were typically 5% under the measured ones (in Carrier and Wei, arXiv:cond-mat/0403409), while its gaps are usually too narrow, and its spin splittings have had only one test against measurement (Sakano et al., arXiv:1205.3005)."}, "notes": ["The bands, and so the gap, were made self-consistent with spin–orbit coupling, with no atom moved.", "Coordinates of k are in the reciprocal axes of the conventional cell.", "The remaining notes are on the crystal's structure and ground state.", "r²SCAN+rVV10 puts Cu's and Ag's filled d levels too high, so such a compound's gap is typically 0.6 to 1.1 eV too narrow, and can close."], "caution": "Some of these results are doubtful; see the notes after them.", "structure": {"cell": {"a": 12.1, "b": 7.221, "c": 6.56}, "sites": [["Ag", "8b", 0.1374, 0.1487, 0], ["Ge", "4a", 0, 0.3443, 0.4753], ["Se", "8b", 0.1634, 0.1963, 0.3926], ["S", "4a", 0, 0.3654, 0.8348]], "relaxed_in": "r²SCAN+rVV10", "starting_structure": "a calculated one from the Alexandria database"}, "values": {"r²SCAN_gap_without_the_coupling_eV": 0.5, "r²SCAN_gap_with_the_coupling_eV": 0.49, "valence_top_at": "near k = (1, 0.07, 0)", "conduction_bottom_at": "near k = (0.01, 0, 0)", "valence_spin_splitting_meV": 12, "valence_spin_splitting_coefficient_α_eV_Å": 0.09, "conduction_spin_splitting_meV": 3, "conduction_spin_splitting_coefficient_α_eV_Å": 0.27}, "ground_state": {"method": "r²SCAN+rVV10", "program": "dft", "energy_above_hull_meV_per_atom": 31, "magnetic_order": "none"}, "notes_on_the_results": {"notes": ["r²SCAN's gap with the coupling, 0.49 eV, is well under HSE06's with spin–orbit coupling, 1.06, which can make the spin splittings many times too large.", "Without the coupling, neither edge is a threefold level that lies clear of the other bands, so no split-off energy is given.", "Spins at the valence edge: the band's two branches lie 12 meV apart. The edge lies 0.064 Å⁻¹ from the zone-boundary point k = (1, 0, 0), where time reversal makes them meet, and 3.2 meV higher than the band there. Near that point they part by 2αk, with a linear coefficient α of 0.09 eV Å along [0 1 0], 0.05 along [1 0 0], and next to nothing at right angles to both. The spins turn the opposite way to k as k goes round the point, in Dresselhaus's pattern. Their component along any one axis makes up at most 79% of their squared length, with each direction of k weighted by its splitting squared. By the same measure, Rashba's pattern makes up 9%.", "Spins at the conduction edge: the band's two branches lie 2.9 meV apart. The edge lies 0.005 Å⁻¹ from Γ, where time reversal makes them meet, and under 1 meV lower than the band there. Near Γ they part by 2αk, with a linear coefficient α of 0.27 eV Å along [1 0 0], 0.16 along [0 1 0], and next to nothing at right angles to both. The spins circle round the point at right angles to k, in Rashba's pattern. Their component along any one axis makes up at most 74% of their squared length, with each direction of k weighted by its splitting squared. By the same measure, Rashba's pattern makes up 94%."]}, "run_times": {"this_property": ["r²SCAN single point, 2 runs (12 atoms): 11 s (36 k-points) and 29 s (120 k-points) on 4 vCPUs (AMD EPYC).", "r²SCAN single point with band energies (12 atoms, 96 k-points, bands at 93 k-points): 23 s on 16 vCPUs (AMD EPYC).", "r²SCAN single point with band energies (12 atoms, 96 k-points, bands at 8 k-points): 27 s on 4 vCPUs (AMD EPYC).", "r²SCAN+SOC single point with band energies (12 atoms, 60 k-points, with a search for the band edges over many further k-points): 4.7 min on 16 vCPUs (AMD EPYC).", "Together these used 85 vCPU-minutes."]}}